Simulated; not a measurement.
{"formula": "CuAl3Se5", "space_group": "P1", "property": "refractive index and optical absorption", "method": {"name": "r²SCAN by independent particles, moved to HSE06's gap, without excitons, local fields, phonons or spin–orbit coupling", "program": "dft", "known_error": "In our tests on 54 crystals with direct gaps over 1.2 eV, it missed the refractive index measured below the gap by 3% on average, while Abbe numbers were about a quarter too high, and absorption near the edge was often only half the measured."}, "notes": ["The onsets share the error of HSE06's gap. In our tests on 80 compounds of Cu or Ag, HSE06 missed the measured gap by 0.35 eV on average, and was usually too narrow.", "The remaining notes are on the crystal's structure and ground state.", "r²SCAN puts Cu's and Ag's filled d levels too high, so such a compound's gap is typically 0.6 to 1.1 eV too narrow, and can close."], "values": {"refractive_index_at_long_wavelengths": 2.43, "electronic_permittivity": 5.89, "refractive_index_at_589_nm": 2.57, "refractive_index_at_589_nm_by_polarisation": {"at 48° from c": 2.55, "at 16° from a": 2.57, "at 52° from c": 2.59}, "birefringence_at_long_wavelengths": 0.026, "birefringence_at_589_nm": 0.036, "abbe_number": 12, "onset_of_direct_absorption_at_1_per_μm_eV": 2.96, "onset_above_band_gap_eV": 0.15, "onset_of_direct_absorption_at_10_per_μm_eV": 3.62, "direct_absorption_at_589_nm_per_μm": 0, "efficiency_of_an_ideal_solar_cell_0.5_μm_thick_by_direct_absorption_percent": 5.2}, "structure": {"cell": {"a": 5.534, "b": 6.728, "c": 6.799, "alpha": 79.7, "beta": 65.99, "gamma": 65.78}, "sites": [["Cu", "1a", 0, 0, 0], ["Al", "1a", 0.2342, 0.2025, 0.4084], ["Al", "1a", 0.6225, 0.5901, 0.1995], ["Al", "1a", 0.7956, 0.8021, 0.6193], ["Se", "1a", 0.1613, 0.9018, 0.3084], ["Se", "1a", 0.3631, 0.1087, 0.713], ["Se", "1a", 0.5522, 0.3072, 0.0952], ["Se", "1a", 0.7592, 0.4923, 0.5127], ["Se", "1a", 0.97, 0.6861, 0.9027]], "relaxed_in": "r²SCAN", "starting_structure": "a guess, made by putting other elements into another crystal's structure, and relaxing or resizing it with learned potentials"}, "ground_state": {"method": "r²SCAN", "program": "dft", "energy_above_hull_meV_per_atom": 2, "magnetic_order": "none"}, "notes_on_the_results": {"notes": ["Every transition is moved up by 0.65 eV, which makes the least direct gap 2.81 eV, as in HSE06. That is also its band gap.", "The transition across r²SCAN's least direct gap, at Γ, is allowed: its Kane energy 2|p|²/m is 1.95 eV, as a mean over polarisations.", "Some polarisation reaches 1 per μm at 2.84 eV, and at 3.04 eV all of them do, a spread of 0.20 eV. The first polarisation lies nearly perpendicular to the ac plane and the last at 23° from c, 85° apart.", "Up to 10 eV, the mean ε₂, smoothed, has a peak of 12 at 6.9 eV.", "Sunlight (AM1.5G) offers 3.0 mA/cm² above the band gap of 2.81 eV, of which a film 500 nm thick on a mirror, with no reflection at its front, absorbs 2.3. With only the radiative loss of a perfect absorber with that gap, a film's efficiency would be 5.2%."]}, "run_times": {"this_property": ["HSE06 single point with band energies (9 atoms, 48 k-points, bands at 5 k-points): 47 s on 16 vCPUs (AMD EPYC).", "r²SCAN single point with independent-particle optics, 2 runs (9 atoms, 80 k-points): 31 s (1 k-point for the optics, 16 empty bands) and 5.9 min (40 empty bands) on 4 vCPUs (AMD EPYC).", "Together these used 38 vCPU-minutes."]}}